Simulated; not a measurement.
{"series": "Ions by the loss of F from AlF2X, in the gas", "what_changes": "the ligand X", "about": "These values are gathered from the members' own records, and the series may have further members that aren't given here. A pair of members is compared in the methods that have both. The methods disagree on it if two put it in opposite orders, each by more than any stated margin, and it's otherwise too close to tell if one is within that margin. Signs are counted likewise. A percentage is null where the mean size is within the margin. Agreement between methods doesn't show that they're right.", "quantities": [{"quantity": "the threshold at 0 K of dissociative attachment, with the electron on what is lost, in eV", "methods_and_checks": ["A threshold is the least energy that an electron has to bring for the parts at rest, with no barrier or resonance calculated, and a negative one means that the step gives out energy. Single points in PySCF, in a triple-zeta basis with diffuse functions (quadruple zeta for CCSD(T)), on ωB97X-D3(BJ) structures, with a shared spin–orbit shift and, unless the value is vertical, zero-point energy. A member may never have been made. Each ion has the lowest form that any start reached. Other isomers weren't searched for, and may lie lower. Thresholds of attachment aren't checked against measurements."], "members": [{"member": "e⁻ + AlHF2 → AlHF + F⁻ (X = H)", "ωB97M-V": 3.45, "PBE0-D3(BJ)": 3.28, "r²SCAN-D4": 3.34, "B2GP-PLYP-D3(BJ)": 3.38, "CCSD(T)": 3.48}, {"member": "e⁻ + AlMeF2 → AlMeF + F⁻ (X = Me)", "ωB97M-V": 3.5, "PBE0-D3(BJ)": 3.32, "r²SCAN-D4": 3.38, "B2GP-PLYP-D3(BJ)": 3.42, "CCSD(T)": 3.52}, {"member": "e⁻ + AlF3 → AlF2 + F⁻ (X = F)", "ωB97M-V": 3.31, "PBE0-D3(BJ)": 3.14, "r²SCAN-D4": 3.2, "B2GP-PLYP-D3(BJ)": 3.23, "CCSD(T)": 3.35}, {"member": "e⁻ + AlF2Cl → AlFCl + F⁻ (X = Cl)", "ωB97M-V": 3.3, "PBE0-D3(BJ)": 3.12, "r²SCAN-D4": 3.19, "B2GP-PLYP-D3(BJ)": 3.22, "CCSD(T)": 3.34}, {"member": "e⁻ + AlF2Br → AlFBr + F⁻ (X = Br)", "ωB97M-V": 3.26, "PBE0-D3(BJ)": 3.08, "r²SCAN-D4": 3.15, "B2GP-PLYP-D3(BJ)": 3.18, "CCSD(T)": 3.31}, {"member": "e⁻ + AlF2I → AlFI + F⁻ (X = I)", "ωB97M-V": 3.22, "PBE0-D3(BJ)": 3.05, "r²SCAN-D4": 3.12, "B2GP-PLYP-D3(BJ)": 3.14, "CCSD(T)": 3.27}, {"member": "e⁻ + AlF2(NH2) → AlF(NH2) + F⁻ (X = NH2, amido)", "ωB97M-V": 3.49, "PBE0-D3(BJ)": 3.29, "r²SCAN-D4": 3.34, "B2GP-PLYP-D3(BJ)": 3.38, "CCSD(T)": 3.48}], "agreement": {"margin": 0.05, "all methods": {"on_each_member's_sign": {"agree": 7, "disagree": 0}, "on_each_pair's_order": {"agree": 14, "disagree": 0, "too_close_to_tell": 7}}, "PBE0-D3(BJ) against ωB97M-V": {"on_each_member's_sign": {"agree": 7, "disagree": 0}, "on_each_pair's_order": {"agree": 14, "disagree": 0, "too_close_to_tell": 7}, "mean_difference": -0.179, "mean_absolute_difference_as_percent_of_the_mean_size": 5.3, "mean_absolute_difference_in_changes_between_members_as_percent_of_their_mean_size": 8.3}, "r²SCAN-D4 against ωB97M-V": {"on_each_member's_sign": {"agree": 7, "disagree": 0}, "on_each_pair's_order": {"agree": 14, "disagree": 0, "too_close_to_tell": 7}, "mean_difference": -0.116, "mean_absolute_difference_as_percent_of_the_mean_size": 3.4, "mean_absolute_difference_in_changes_between_members_as_percent_of_their_mean_size": 11.7}, "B2GP-PLYP-D3(BJ) against ωB97M-V": {"on_each_member's_sign": {"agree": 7, "disagree": 0}, "on_each_pair's_order": {"agree": 14, "disagree": 0, "too_close_to_tell": 7}, "mean_difference": -0.0829, "mean_absolute_difference_as_percent_of_the_mean_size": 2.5, "mean_absolute_difference_in_changes_between_members_as_percent_of_their_mean_size": 8.3}, "CCSD(T) against ωB97M-V": {"on_each_member's_sign": {"agree": 7, "disagree": 0}, "on_each_pair's_order": {"agree": 14, "disagree": 0, "too_close_to_tell": 7}, "mean_difference": 0.0314, "mean_absolute_difference_as_percent_of_the_mean_size": 1.0, "mean_absolute_difference_in_changes_between_members_as_percent_of_their_mean_size": 17.2}}}, {"quantity": "the threshold at 0 K of dissociative ionisation, in eV", "methods_and_checks": ["A threshold is the least energy that an electron has to bring for the parts at rest, with no barrier or resonance calculated, and a negative one means that the step gives out energy. Single points in PySCF, in a triple-zeta basis with diffuse functions (quadruple zeta for CCSD(T)), on ωB97X-D3(BJ) structures, with a shared spin–orbit shift and, unless the value is vertical, zero-point energy. A member may never have been made. Each ion has the lowest form that any start reached. Other isomers weren't searched for, and may lie lower. The check that follows covers only the members that are marked as within it. On 16 measured thresholds of dissociative ionisation (of halomethanes, three hydrides and three carbonyls), ωB97M-V is off by a mean of 0.25 eV (2.1%), which passes the limit of 3% that was set beforehand, as do its trends."], "members": [{"member": "e⁻ + AlHF2 → AlHF⁺ + F + 2 e⁻ (X = H)", "ωB97M-V": 14.41, "PBE0-D3(BJ)": 14.36, "r²SCAN-D4": 14.53, "B2GP-PLYP-D3(BJ)": 14.46, "CCSD(T)": 14.54}, {"member": "e⁻ + AlF3 → AlF2⁺ + F + 2 e⁻ (X = F)", "ωB97M-V": 15.22, "PBE0-D3(BJ)": 15.16, "r²SCAN-D4": 15.29, "B2GP-PLYP-D3(BJ)": 15.25, "CCSD(T)": 15.32}, {"member": "e⁻ + AlF2Cl → AlFCl⁺ + F + 2 e⁻ (X = Cl)", "ωB97M-V": 14.74, "PBE0-D3(BJ)": 14.67, "r²SCAN-D4": 14.82, "B2GP-PLYP-D3(BJ)": 14.77, "CCSD(T)": 14.87}, {"member": "e⁻ + AlF2Br → AlFBr⁺ + F + 2 e⁻ (X = Br)", "ωB97M-V": 14.54, "PBE0-D3(BJ)": 14.45, "r²SCAN-D4": 14.61, "B2GP-PLYP-D3(BJ)": 14.55, "CCSD(T)": 14.66}, {"member": "e⁻ + AlF2I → AlFI⁺ + F + 2 e⁻ (X = I)", "ωB97M-V": 14.25, "PBE0-D3(BJ)": 14.14, "r²SCAN-D4": 14.3, "B2GP-PLYP-D3(BJ)": 14.21, "CCSD(T)": 14.35}, {"member": "e⁻ + AlF2(NH2) → AlF(NH2)⁺ + F + 2 e⁻ (X = NH2, amido)", "ωB97M-V": 14.28, "PBE0-D3(BJ)": 14.2, "r²SCAN-D4": 14.36, "B2GP-PLYP-D3(BJ)": 14.32, "CCSD(T)": 14.41}], "agreement": {"margin": 0.05, "all methods": {"on_each_member's_sign": {"agree": 6, "disagree": 0}, "on_each_pair's_order": {"agree": 14, "disagree": 0, "too_close_to_tell": 1}}, "PBE0-D3(BJ) against ωB97M-V": {"on_each_member's_sign": {"agree": 6, "disagree": 0}, "on_each_pair's_order": {"agree": 14, "disagree": 0, "too_close_to_tell": 1}, "mean_difference": -0.0767, "mean_absolute_difference_as_percent_of_the_mean_size": 0.5, "mean_absolute_difference_in_changes_between_members_as_percent_of_their_mean_size": 6.3}, "r²SCAN-D4 against ωB97M-V": {"on_each_member's_sign": {"agree": 6, "disagree": 0}, "on_each_pair's_order": {"agree": 14, "disagree": 0, "too_close_to_tell": 1}, "mean_difference": 0.0783, "mean_absolute_difference_as_percent_of_the_mean_size": 0.5, "mean_absolute_difference_in_changes_between_members_as_percent_of_their_mean_size": 6.1}, "B2GP-PLYP-D3(BJ) against ωB97M-V": {"on_each_member's_sign": {"agree": 6, "disagree": 0}, "on_each_pair's_order": {"agree": 14, "disagree": 0, "too_close_to_tell": 1}, "mean_difference": 0.02, "mean_absolute_difference_as_percent_of_the_mean_size": 0.2, "mean_absolute_difference_in_changes_between_members_as_percent_of_their_mean_size": 8.5}, "CCSD(T) against ωB97M-V": {"on_each_member's_sign": {"agree": 6, "disagree": 0}, "on_each_pair's_order": {"agree": 14, "disagree": 0, "too_close_to_tell": 1}, "mean_difference": 0.118, "mean_absolute_difference_as_percent_of_the_mean_size": 0.8, "mean_absolute_difference_in_changes_between_members_as_percent_of_their_mean_size": 3.9}}}, {"quantity": "the threshold at 0 K of dissociative attachment, with the electron on what remains, in eV", "methods_and_checks": ["A threshold is the least energy that an electron has to bring for the parts at rest, with no barrier or resonance calculated, and a negative one means that the step gives out energy. Single points in PySCF, in a triple-zeta basis with diffuse functions (quadruple zeta for CCSD(T)), on ωB97X-D3(BJ) structures, with a shared spin–orbit shift and, unless the value is vertical, zero-point energy. A member may never have been made. Each ion has the lowest form that any start reached. Other isomers weren't searched for, and may lie lower. Thresholds of attachment aren't checked against measurements."], "members": [{"member": "e⁻ + AlHF2 → AlHF⁻ + F (X = H)", "ωB97M-V": 5.42, "PBE0-D3(BJ)": 5.27, "r²SCAN-D4": 5.48, "B2GP-PLYP-D3(BJ)": 5.54, "CCSD(T)": 5.48}, {"member": "e⁻ + AlF3 → AlF2⁻ + F (X = F)", "ωB97M-V": 4.56, "PBE0-D3(BJ)": 4.46, "r²SCAN-D4": 4.71, "B2GP-PLYP-D3(BJ)": 4.7, "CCSD(T)": 4.69}, {"member": "e⁻ + AlF2Cl → AlFCl⁻ + F (X = Cl)", "ωB97M-V": 4.35, "PBE0-D3(BJ)": 4.26, "r²SCAN-D4": 4.52, "B2GP-PLYP-D3(BJ)": 4.48, "CCSD(T)": 4.48}, {"member": "e⁻ + AlF2Br → AlFBr⁻ + F (X = Br)", "ωB97M-V": 4.21, "PBE0-D3(BJ)": 4.12, "r²SCAN-D4": 4.38, "B2GP-PLYP-D3(BJ)": 4.34, "CCSD(T)": 4.35}, {"member": "e⁻ + AlF2I → AlFI⁻ + F (X = I)", "ωB97M-V": 4.03, "PBE0-D3(BJ)": 3.95, "r²SCAN-D4": 4.21, "B2GP-PLYP-D3(BJ)": 4.17, "CCSD(T)": 4.18}, {"member": "e⁻ + AlF2(NH2) → AlF(NH2)⁻ + F (X = NH2, amido)", "ωB97M-V": 5.29, "PBE0-D3(BJ)": 5.15, "r²SCAN-D4": 5.36, "B2GP-PLYP-D3(BJ)": 5.38, "CCSD(T)": 5.34}], "agreement": {"margin": 0.05, "all methods": {"on_each_member's_sign": {"agree": 6, "disagree": 0}, "on_each_pair's_order": {"agree": 15, "disagree": 0}}, "PBE0-D3(BJ) against ωB97M-V": {"on_each_member's_sign": {"agree": 6, "disagree": 0}, "on_each_pair's_order": {"agree": 15, "disagree": 0}, "mean_difference": -0.108, "mean_absolute_difference_as_percent_of_the_mean_size": 2.3, "mean_absolute_difference_in_changes_between_members_as_percent_of_their_mean_size": 4.9}, "r²SCAN-D4 against ωB97M-V": {"on_each_member's_sign": {"agree": 6, "disagree": 0}, "on_each_pair's_order": {"agree": 15, "disagree": 0}, "mean_difference": 0.133, "mean_absolute_difference_as_percent_of_the_mean_size": 2.9, "mean_absolute_difference_in_changes_between_members_as_percent_of_their_mean_size": 8.8}, "B2GP-PLYP-D3(BJ) against ωB97M-V": {"on_each_member's_sign": {"agree": 6, "disagree": 0}, "on_each_pair's_order": {"agree": 15, "disagree": 0}, "mean_difference": 0.125, "mean_absolute_difference_as_percent_of_the_mean_size": 2.7, "mean_absolute_difference_in_changes_between_members_as_percent_of_their_mean_size": 3.0}, "CCSD(T) against ωB97M-V": {"on_each_member's_sign": {"agree": 6, "disagree": 0}, "on_each_pair's_order": {"agree": 15, "disagree": 0}, "mean_difference": 0.11, "mean_absolute_difference_as_percent_of_the_mean_size": 2.4, "mean_absolute_difference_in_changes_between_members_as_percent_of_their_mean_size": 7.1}}}]}